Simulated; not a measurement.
{"formula": "LiBa4Ta3O12", "space_group": "P6_3mc", "property": "the electronic and static permittivities, Born charges and optical vibrations at Γ", "method": {"name": "the dielectric response, starting from the crystal as relaxed in RPBE", "program": "our DFT code", "run_in": "RPBE", "as_run": ["Our DFT code calculated the response to a field and the vibrations at Γ by perturbation theory in RPBE, for the relaxed crystal. The k-mesh may be coarse for the vibrations. It wasn't refined further, since a small error in their forces would change the static permittivity by under 4%."], "by_quantity": ["birefringence: RPBE, of the electrons alone, at long wavelengths; in size", "refractive index: RPBE, of the electrons alone, at long wavelengths"], "in_general": "Perturbation theory gives the electronic permittivity and, except in most magnets, the Born charges. Where it can't take the ground state's functional, another stands in. Harmonic vibrations give the ions' part. Against measurements, r²SCAN's electronic permittivity was typically 5% off (HSE06's 2%), at worst 31% high or 66% low, and the top frequency 3%. Across 120 crystals, r²SCAN's static permittivity was typically 4% off below 20, and 21% above. Our DFT code gives the electrons' response and force constants. A repeat uses VASP. Our own scripts take slopes where runs give only forces or Berry phases, impose symmetry and sum rules, find the modes, and apply Gonze and Lee's formulas."}, "notes": ["Our DFT code calculated the response to a field and the vibrations at Γ by perturbation theory in RPBE, for the relaxed crystal. The k-mesh may be coarse for the vibrations. It wasn't refined further, since a small error in their forces would change the static permittivity by under 4%."], "values": {"electronic_permittivity": 4.55, "static_permittivity": 69.9, "refractive_index": 2.134, "birefringence": 0.077, "lowest_optical_vibration_at_Γ_in_cm⁻¹": 29, "highest_vibration_at_Γ_without_the_longitudinal_shift_in_cm⁻¹": 799, "highest_vibration_at_Γ_with_the_longitudinal_shift_in_cm⁻¹": 799}, "structure": {"cell": {"a": 5.899, "c": 19.512}, "sites": [["Li", "2a", 0, 0, 0.0248], ["Ba", "2a", 0, 0, 0.1875], ["Ba", "2b", "1/3", "2/3", 0.0437], ["Ba", "2b", "1/3", "2/3", 0.4395], ["Ba", "2b", "1/3", "2/3", 0.8195], ["Ta", "2a", 0, 0, 0.3796], ["Ta", "2b", "1/3", "2/3", 0.2498], ["Ta", "2b", "1/3", "2/3", 0.6234], ["O", "6c", 0.1699, 0.8301, 0.3106], ["O", "6c", 0.1744, 0.8256, 0.5725], ["O", "6c", 0.158, 0.842, 0.9311], ["O", "6c", 0.4982, 0.5018, 0.1933]], "relaxed_in": "RPBE", "starting_structure": "a measured one from the Crystallography Open Database"}, "notes_on_the_results": {"notes": ["Electronic permittivity ε∞, with the ions held: 4.66 in the plane of a and b and 4.34 along c, with a mean of 4.55. Well below the gap and above the vibrations, the mean gives a refractive index of 2.134, and the birefringence is 0.077, with the lower index for a field along c.", "Born charges in e, as means over directions, with their range over an element's sites: Li +1.31, Ba +2.70 to +3.12, Ta +6.07 to +7.13, O −2.89 to −2.42.", "Static permittivity, with the ions free and the cell held: 86.2 in the plane of a and b and 37.3 along c, with a mean of 69.9. Of the 65.3 that the ions add to the mean, 17.3 comes from the vibration at 102 cm⁻¹ (kinetic energy 60% Ba and 36% O), 12.4 from that at 64 cm⁻¹ (76% Ba, 14% Ta and 11% O) and 11.9 from that at 150 cm⁻¹ (60% O and 33% Ta). The polar vibrations' mean frequency, weighted by what each adds and taken over inverse squares, is 89 cm⁻¹.", "Optical vibrations at Γ, without the longitudinal shift, run from 29 to 799 cm⁻¹, and number 117. The lowest one's kinetic energy is 49% Ta, 33% Ba and 17% O, and the highest one's 98% O. With the field that a long polar wave brings, the polar vibrations reach 797 cm⁻¹ at most, so the highest frequency is still the 799 of one that isn't polar."]}, "run_times": {"this_calculation": ["Our DFT code, RPBE DFPT Γ-point phonons, permittivity and Born charges with their ground state (40 atoms, 32 k-points, 32-point k-mesh for the density and further k-points of its own for the field's response): 1.9 min on 16 vCPUs (AMD EPYC)."]}}